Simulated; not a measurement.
{"formula": "Ca2Co12As7", "space_group": "P-6", "property": "orbital make-up of the electronic states", "method": {"name": "r²SCAN, with Löwdin's projections of the states", "program": "our DFT code", "known_error": "In our tests on 61 crystals, our DFT code and VASP agreed within 0.05 eV on a centre and 1 point on a share nine times in ten, but another choice of orbitals often changes a share by 10 to 60% of itself, and typically moves a centre by 0.1 eV, or by 0.3 for an early metal's d and 0.7 for a metal's p."}, "notes": ["Our DFT code projects the states on free atoms' orbitals, made orthogonal by Löwdin's method, and our own script averages over energy, so counts and shares are approximate.", "A shell's centre is the mean energy of the middle 80% of its filled states, over all its element's atoms, and its marks are the means around their 10% and 90% points. Its count includes its share of the bonds, so a formally empty shell has one too.", "Energies are from the Fermi level, and states are counted down to −12 eV, or −17 for As 4s and As 4p. A shell may have gaps between its marks, so its centre is a mean and needn't be a level. Weight in a distant band can pull a mark far out, and the centre too.", "Densities of states are of both spins, and are converged to about 5%, except beside narrow peaks and in dips. Those at the Fermi level are averaged over about 0.1 eV, so beside a steep edge they take in its tail.", "The rest of the states lies in shells that aren't named, such as most elements' outer s, or in no orbital, as between the atoms. Most metals' empty p shells aren't projected on, so their neighbours' counts and shares take in part of that weight.", "The empty d shell of Ca is projected on for the shares, and not for the counts.", "The d shell of Ca is wide enough to take in part of the neighbours' states, so its weight at the Fermi level can be too high.", "The remaining notes are on the crystal's structure and ground state.", "r²SCAN puts the magnetic metals Cr, Fe and Co too low in energy beside many of their compounds, so one that has been made can seem unstable, most of all where that element is among its competing phases.", "r²SCAN can give a metal moments that are too large, or that the real one lacks, and can choose the wrong order."], "values": {"filled_shells": {"Co 3d": {"electrons_per_atom": 7.9, "centre_eV": -1.96, "lower_mark_eV": -4.3, "upper_mark_eV": -0.7}, "As 4s": {"electrons_per_atom": 1.6, "centre_eV": -12.48, "lower_mark_eV": -13.4, "upper_mark_eV": -8.6}, "As 4p": {"electrons_per_atom": 3.9, "centre_eV": -4.88, "lower_mark_eV": -6.8, "upper_mark_eV": -2.3}}, "states_at_the_fermi_level_per_eV_per_atom": 0.26, "mean_states_per_eV_per_atom_in_ranges_from_the_fermi_level": {"−1.5 to 0 eV": 1.32, "−0.3 to 0 eV": 0.46, "0 to 0.3 eV": 0.26, "0 to 1.5 eV": 0.59}, "shares_at_the_fermi_level_percent": {"Co 3d": 75, "As 4p": 13, "Ca 3d": 5, "As 4s": 2, "the rest": 5}, "states_at_the_fermi_level_per_eV_per_atom_of_its_element": {"Ca 3d": 0.12, "Co 3d": 0.34, "As 4s": 0.015, "As 4p": 0.1}}, "structure": {"cell": {"a": 9.273, "c": 3.754}, "sites": [["Ca", "1a", 0, 0, 0], ["Ca", "1d", "1/3", "2/3", 0.5], ["Co", "3j", 0.0915, 0.3871, 0], ["Co", "3j", 0.3899, 0.2123, 0], ["Co", "3k", 0.0476, 0.7605, 0.5], ["Co", "3k", 0.5529, 0.1295, 0.5], ["As", "1e", "2/3", "1/3", 0], ["As", "3j", 0.0797, 0.6315, 0], ["As", "3k", 0.2599, 0.0415, 0.5]], "relaxed_in": "r²SCAN", "starting_structure": "a calculated one from the Alexandria database"}, "ground_state": {"method": "r²SCAN", "program": "our DFT code", "energy_above_hull_meV_per_atom": 44, "magnetic_order": "ferromagnetic"}, "notes_on_the_results": {"notes": ["Within 1.5 eV of the Fermi level the density of states, per eV and atom and averaged over about 0.1 eV, is highest (2.07) at −0.90 eV. It stays above half of that from −2.58 to −0.48 eV, which reaches beyond those 1.5 eV. Within 1.5 eV of the Fermi level it is lowest (0.22) at +0.10 eV."]}, "run_times": {"this_property": ["Our DFT code, r²SCAN single point with density of states, 2 runs (21 atoms, 250 k-points, 1,152-point k-mesh for the density of states, spin-polarised): 3.2 to 4.5 min each on 16 vCPUs (AMD EPYC).", "Of these, the runs added for the analysis of the shells (methods run: r²SCAN) used 52 vCPU-minutes.", "Of these, the runs added for the analysis of the Fermi level (methods run: r²SCAN) used 72 vCPU-minutes.", "A calculation may also rest on runs that weren't added for it."]}}